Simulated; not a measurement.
{"formula": "MoBe2", "space_group": "P6_3/mmc", "property": "plasma frequency and Fermi velocity", "method": {"name": "r²SCAN", "program": "The DFT code and BoltzTraP2 26.3.1", "known_error": "In our tests on 28 metals, its plasma frequencies missed the measured ones by 13% in the median and were mostly too high, most of all in the magnets Fe and FeSn, at 1.7 and 2.6 times the measured."}, "notes": ["BoltzTraP2 interpolated the bands from 2093 irreducible k-points. The sums over the Fermi surface are at 300 K, without spin–orbit coupling. The plasma frequency is Drude's, unscreened. All electrons are taken to have one mean free path λ, which isn't calculated. Correlations that make electrons heavier are left out."], "structure": {"cell": {"a": 4.437, "c": 7.291}, "sites": [["Mo", "4f", "1/3", "2/3", 0.0623], ["Be", "2a", 0, 0, 0], ["Be", "6h", 0.8303, 0.6606, 0.25]], "relaxed_in": "r²SCAN", "starting_structure": "a calculated one from the Materials Project"}, "values": {"plasma_frequency_eV": 3.79, "rms_fermi_velocity_1e5_m_per_s": 4.12, "resistivity_times_mean_free_path_1e-16_ohm_m2": 15.5, "lowest_plasma_frequency_eV": 3.37, "highest_plasma_frequency_eV": 4.51, "resistivity_times_mean_free_path_along_best_axis_1e-16_ohm_m2": 11.4, "resistivity_times_mean_free_path_along_worst_axis_1e-16_ohm_m2": 18.8}, "ground_state": {"method": "r²SCAN", "program": "dft", "energy_above_hull_meV_per_atom": 0, "magnetic_order": "none"}, "notes_on_the_results": {"notes": ["The plasma frequency is 3.37 eV in the ab plane and 4.51 along c, with a root mean square of 3.79. On their own k-mesh, these sums have 0.33 states per eV and atom at the Fermi level.", "The resistivity times λ is 18.8 × 10⁻¹⁶ Ω m² in the ab plane and 11.4 along c, with a harmonic mean of 15.5."]}, "run_times": {"this_property": ["r²SCAN single point with band energies (12 atoms, 486 k-points, bands at 64 k-points): 11 s on 4 vCPUs (AMD EPYC).", "r²SCAN single point with band energies, 9 runs (12 atoms, 486 k-points): from 6 s (bands at 135 k-points) to 13 s (bands at 1,046 k-points) on 16 vCPUs (AMD EPYC), summing to 86 s.", "BoltzTraP2, band interpolation and Boltzmann transport, 5 runs (12 atoms, 4 bands): from 4 s (64 irreducible k-points) to 33 s (2,093 irreducible k-points) on 4 vCPUs (Intel Xeon), summing to 54 s.", "Together these used 27 vCPU-minutes."]}}